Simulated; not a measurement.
{"series": "O between two crystals of Ru(0001)", "what_changes": "its amount", "about": "These values are gathered from the members' own records, and the series may have further members that aren't given here. A pair of members is compared in the methods that have both. The methods disagree on it if two put it in opposite orders, each by more than any stated margin, and it's otherwise too close to tell if one is within that margin. Signs are counted likewise. A percentage is null where the mean size is within the margin. Agreement between methods doesn't show that they're right.", "quantities": [{"quantity": "the specific resistance at 300 K, in fΩ m²", "methods_and_checks": ["Landauer transmission at zero bias between perfect leads, by plane-wave DFT, with every method on one structure. The value is 1/G − (1/G₁ + 1/G₂)/2, where G₁ and G₂ are the ballistic conductances of the two leads alone. A join with foreign atoms is in the lowest form that was found with the conductors' faces free to rearrange, and not as a process would leave it. Leads of one conductor are aligned or twinned, so their clean join has no ordinary grain boundary and little or no resistance, whereas two conductors' has its own. Its values can differ twofold between nearly tied forms, or between repeats. This method missed its lab check. On sharp joins of 27 pairs of elemental metals, the main method differed from the resistances measured in cold, mostly sputtered multilayers by a factor of 1.8 on average, with 16 too high, and several off by over threefold. A magnet counted by a quarter of the sum of its two spins' resistances. Without the 4 pairs that mix most in those samples the mean factor was 1.6. Where two pairs' measurements differ by over 75%, it ordered them rightly 83% of the time. Through a layer of h-BN it was many orders of magnitude under the one measurement, whose transferred sheet may not have been in clean contact. We found no usable measurement for a conducting liner, a residue or a compound's join."], "members": [{"member": "about 3 O atoms per nm²", "note": "It has 3.5 per nm². From the bottom up, the repeat's layers of atoms around the O are 9 Ru / 9 Ru / 1 O / 8 Ru / 1 O / 9 Ru / 9 Ru, with 2.1, 1.0, 1.1, 1.1, 1.0 and 2.1 Å between their mean heights. The plane there that the fewest bonds between the leads' atoms cross has 89% as many as in the lower crystal, counting a bond as fading from 2.72 to 3.04 Å.", "r²SCAN": 0.195, "PBEsol": 0.198, "LAK": 0.195}, {"member": "about 7.5 O atoms per nm²", "note": "It has 7.0 per nm². From the bottom up, the repeat's layers of atoms around the O are 9 Ru / 9 Ru / 1 O / 8 Ru / 2 O / 8 Ru / 1 O / 9 Ru / 9 Ru, with 2.1, 1.1, 1.0, 1.1, 1.1, 1.0, 1.1 and 2.1 Å between their mean heights. The plane there that the fewest bonds between the leads' atoms cross has 81% as many as in the lower crystal, counting a bond as fading from 2.72 to 3.04 Å. Other forms, in r²SCAN: 0.56 (0.12 J/m² higher) and 0.469 (0.14 J/m² higher).", "r²SCAN": 0.438, "PBEsol": 0.44, "LAK": 0.44}, {"member": "about 15 O atoms per nm²", "note": "It has 15.8 per nm². From the bottom up, the repeat's layers of atoms around the O are 9 Ru / 9 Ru / 9 O / 9 Ru / 9 Ru, with 2.1, 2.0, 1.4 and 2.2 Å between their mean heights. One plane there is crossed by no bond of under 3.04 Å between the leads' atoms. Other forms, in r²SCAN: 0.76 (0.09 J/m² higher).", "r²SCAN": 0.733, "PBEsol": 0.644, "LAK": 0.835}, {"member": "about 28 O atoms per nm²", "note": "It has 28.1 per nm². From the bottom up, the repeat's layers of atoms around the O are 9 Ru / 9 Ru / 7 O / 9 O / 9 Ru / 9 Ru, with 2.2, 1.2, 2.7, 1.2 and 2.2 Å between their mean heights. One plane there is crossed by no bond of under 3.04 Å between the leads' atoms. In r²SCAN, PBEsol and LAK: under 1% of the channels pass, so this is tunnelling, for which the method gives only trends and orders of magnitude. Other forms, in r²SCAN: 301 (0.02 J/m² higher) and 89.5 (0.03 J/m² higher).", "r²SCAN": 257.0, "PBEsol": 223.0, "LAK": 241.0}, {"member": "about 45 O atoms per nm²", "note": "It has 45.6 per nm². From the bottom up, the repeat's layers of atoms around the O are 9 Ru / 9 Ru / 7 O (over 0.7 Å) / 3 Ru / 7 O / 4 Ru / 7 O / 5 O + 5 Ru (over 1.6 Å) / 9 Ru / 9 Ru, with 2.1, 1.5, 1.4, 0.9, 1.0, 1.1, 1.6, 2.1 and 2.1 Å between their mean heights. One plane there is crossed by no bond of under 3.04 Å between the leads' atoms. r²SCAN's resistance is with spin, and with moments of up to 0.9 μB at or near the join. Without spin the same structure has 3.33 fΩ m² (40% less). PBEsol and LDA lost those moments, which may be an artefact of r²SCAN, so the value without spin is the one to compare across methods. In PBEsol and LDA: some or all of the moments that the run started with faded. The largest moment between the leads is 0.9 μB in r²SCAN, 0.0 μB in PBEsol and 0.0 μB in LDA. Other forms, in r²SCAN: 4.29 (0.02 J/m² higher) and 4.53 (0.03 J/m² higher).", "r²SCAN": 5.6, "PBEsol": 3.02, "LDA": 3.01}], "agreement": {"margin": 0.02, "all methods": {"on_each_member's_sign": {"agree": 5, "disagree": 0}, "on_each_pair's_order": {"agree": 10, "disagree": 0}}, "PBEsol against r²SCAN": {"on_each_member's_sign": {"agree": 5, "disagree": 0}, "on_each_pair's_order": {"agree": 10, "disagree": 0}, "mean_difference": -7.33, "mean_absolute_difference_as_percent_of_the_mean_size": 13.9, "mean_absolute_difference_in_changes_between_members_as_percent_of_their_mean_size": 13.6}, "LAK against r²SCAN": {"on_each_member's_sign": {"agree": 4, "disagree": 0}, "on_each_pair's_order": {"agree": 6, "disagree": 0}, "mean_difference": -3.97, "mean_absolute_difference_as_percent_of_the_mean_size": 6.2, "mean_absolute_difference_in_changes_between_members_as_percent_of_their_mean_size": 6.3}}}, {"quantity": "the least work of separation that was found, with the foreign atoms free to take either face, in J/m²", "methods_and_checks": ["Plane-wave DFT, at 0 K, with the other methods as single points. A join with foreign atoms is in the lowest form that was found with the conductors' faces free to rearrange, and not as a process would leave it. Leads of one conductor are aligned or twinned, so their clean join has no ordinary grain boundary and little or no resistance, whereas two conductors' has its own. Its values can differ twofold between nearly tied forms, or between repeats. The work of separation is the least that was found for a cut at the join, with the foreign atoms free to take any place on either face, so a fast crack may need more. The leads' atoms only relax after each such move, though that can rebuild a face. None comes from or goes to the bulk on parting, so the faces keep any vacancies of the join. Works of adhesion missed our lab check, on 12 similar pairs, nearly all with Cu. Clean cells at 0 K differed from the measurements, most of which were made hot, by 99% of their size on average (10 too high)."], "members": [{"member": "about 3 O atoms per nm²", "note": "It has 3.5 per nm². From the bottom up, the repeat's layers of atoms around the O are 9 Ru / 9 Ru / 1 O / 8 Ru / 1 O / 9 Ru / 9 Ru, with 2.1, 1.0, 1.1, 1.1, 1.0 and 2.1 Å between their mean heights. The plane there that the fewest bonds between the leads' atoms cross has 89% as many as in the lower crystal, counting a bond as fading from 2.72 to 3.04 Å. On parting, 1 Ru of the leads moved by over 1 Å (up to 2.8), and the work includes whatever that rebuilding gains.", "r²SCAN": 4.27, "PBEsol": 4.63, "RPBE": 3.44}, {"member": "about 7.5 O atoms per nm²", "note": "It has 7.0 per nm². From the bottom up, the repeat's layers of atoms around the O are 9 Ru / 9 Ru / 1 O / 8 Ru / 2 O / 8 Ru / 1 O / 9 Ru / 9 Ru, with 2.1, 1.1, 1.0, 1.1, 1.1, 1.0, 1.1 and 2.1 Å between their mean heights. The plane there that the fewest bonds between the leads' atoms cross has 81% as many as in the lower crystal, counting a bond as fading from 2.72 to 3.04 Å. On parting, 1 Ru of the leads moved by over 1 Å (up to 2.7), and the work includes whatever that rebuilding gains.", "r²SCAN": 3.41, "PBEsol": 3.69, "RPBE": 2.53}, {"member": "about 15 O atoms per nm²", "note": "It has 15.8 per nm². From the bottom up, the repeat's layers of atoms around the O are 9 Ru / 9 Ru / 9 O / 9 Ru / 9 Ru, with 2.1, 2.0, 1.4 and 2.2 Å between their mean heights. One plane there is crossed by no bond of under 3.04 Å between the leads' atoms. A small or negative work, as in RPBE, is unsure, since these methods have no long-range dispersion and only r²SCAN relaxed the gap.", "r²SCAN": 1.09, "PBEsol": 1.01, "RPBE": 0.1}, {"member": "about 28 O atoms per nm²", "note": "It has 28.1 per nm². From the bottom up, the repeat's layers of atoms around the O are 9 Ru / 9 Ru / 7 O / 9 O / 9 Ru / 9 Ru, with 2.2, 1.2, 2.7, 1.2 and 2.2 Å between their mean heights. One plane there is crossed by no bond of under 3.04 Å between the leads' atoms. A small or negative work, as in r²SCAN, PBEsol and RPBE, is unsure, since these methods have no long-range dispersion and only r²SCAN relaxed the gap. A negative one can mean that the rearranged halves lie lower, or that the faces repel at that gap in that method.", "r²SCAN": 0.07, "PBEsol": -0.0, "RPBE": -0.09}, {"member": "about 45 O atoms per nm²", "note": "It has 45.6 per nm². From the bottom up, the repeat's layers of atoms around the O are 9 Ru / 9 Ru / 7 O (over 0.7 Å) / 3 Ru / 7 O / 4 Ru / 7 O / 5 O + 5 Ru (over 1.6 Å) / 9 Ru / 9 Ru, with 2.1, 1.5, 1.4, 0.9, 1.0, 1.1, 1.6, 2.1 and 2.1 Å between their mean heights. One plane there is crossed by no bond of under 3.04 Å between the leads' atoms. On parting, 4 Ru of the leads moved by over 1 Å (up to 1.9), and the work includes whatever that rebuilding gains. A small or negative work, as in RPBE, is unsure, since these methods have no long-range dispersion and only r²SCAN relaxed the gap.", "r²SCAN": 0.72, "PBEsol": 0.51, "RPBE": 0.1}], "agreement": {"margin": 0.05, "all methods": {"on_each_member's_sign": {"agree": 4, "disagree": 1}, "on_each_pair's_order": {"agree": 9, "disagree": 0, "too_close_to_tell": 1}}, "PBEsol against r²SCAN": {"on_each_member's_sign": {"agree": 4, "disagree": 0, "too_close_to_tell": 1}, "on_each_pair's_order": {"agree": 10, "disagree": 0}, "mean_difference": 0.056, "mean_absolute_difference_as_percent_of_the_mean_size": 10.5, "mean_absolute_difference_in_changes_between_members_as_percent_of_their_mean_size": 13.5}, "RPBE against r²SCAN": {"on_each_member's_sign": {"agree": 4, "disagree": 1}, "on_each_pair's_order": {"agree": 9, "disagree": 0, "too_close_to_tell": 1}, "mean_difference": -0.696, "mean_absolute_difference_as_percent_of_the_mean_size": 36.4, "mean_absolute_difference_in_changes_between_members_as_percent_of_their_mean_size": 17.3}}}]}